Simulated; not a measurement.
{"formula": "Hg2WO4", "space_group": "C2/c", "property": "lattice thermal conductivity", "of": {"temperature_K": 600}, "method": {"name": "the phonons' Boltzmann equation with three-phonon, four-phonon and isotope scattering, and wave-like tunnelling between branches, on forces from r²SCAN+rVV10", "program": "The DFT code, phono3py 4.13 and FourPhonon 1.3, with our own scripts for the force constants", "known_error": "In our test of r²SCAN near 300 K on 7 crystals with such strongly damped phonons, it was typically a factor of 1.4 from the measured value, and mostly too low."}, "notes": ["The crystal is taken as perfectly ordered, and any mixing of its elements on one kind of site, as in a solid solution, would usually lower the conductivity, and greatly if their masses differ widely.", "The conductivity is a mean over directions, for the perfect lattice as it is at 0 K, whether or not that survives to this temperature.", "The force constants were fitted to the forces in 100 randomly displaced supercells, with Born charges found by perturbation theory with r²SCAN.", "The strongest bonds set the cubic forces' share, which says little of a loosely held atom.", "The carriers' medians are weighted by the heat that each mode carries, and that of the free path needn't be the product of the other two. These medians follow whichever modes still carry the heat, so more scattering can raise them.", "The carriers' speed along a direction is only its part that way, and the figures that name no direction are of the mean.", "Branches are counted from the lowest at each wavevector.", "The phonons' mesh has 550 wavevectors, and a listed mode's share of the heat is that of all its equivalent wavevectors together. The modes nearest Γ also stand for the longer waves that the mesh misses, so their shares, and those of the lowest frequencies, depend on the mesh. The four-phonon rates are sampled at random, so the lifetime and share of a mode that is scattered mostly that way can be far off.", "Tunnelling between branches is in the conductivity, and is left out of the shares of the heat and of the medians.", "Wavevectors q are in the reciprocal axes of the conventional cell. After ≡ comes the shortest equivalent one.", "The values leave out spin–orbit coupling.", "The remaining notes are on the crystal's structure and ground state.", "The gap in r²SCAN+rVV10 is typically 20 to 30% too narrow, by our tests."], "caution": "Some of these results are doubtful; see the notes after them.", "values": {"conductivity_W_per_m_K": 1.2, "conductivity_by_axis_W_per_m_K": {"a": 1.2, "b": 0.61, "c": 1.4}, "principal_conductivities_W_per_m_K": [0.61, 0.99, 2.0], "isotopically_pure_conductivity_W_per_m_K": 1.2, "conductivity_in_100_nm_grains_W_per_m_K": 1.1, "conductivity_by_axis_within_one_100_nm_grain_W_per_m_K": {"a": 1.1, "b": 0.56, "c": 1.2}, "frequency_below_which_heat_is_carried_in_100_nm_grains_cm-1": {"50%": 37, "90%": 598}, "percent_of_heat_by_the_lowest_three_branches_in_100_nm_grains": 54, "lattice_thermal_diffusivity_mm2_per_s": 0.5, "isochoric_heat_capacity_MJ_per_m3_K": 2.42, "heat_carriers": {"median_free_path_nm": 8.2, "median_speed_km_per_s": 1.8, "median_lifetime_ps": 5.4, "percent_of_heat_capacity_that_carries_half_the_heat": 1.0}, "heat_carriers_along_the_best_direction": {"median_speed_km_per_s": 1.8, "median_lifetime_ps": 6.1, "percent_of_heat_capacity_that_carries_half_the_heat": 0.51}, "heat_carriers_along_the_worst_direction": {"median_speed_km_per_s": 0.88, "median_lifetime_ps": 6.1, "percent_of_heat_capacity_that_carries_half_the_heat": 0.43}, "frequency_below_which_heat_is_carried_cm-1": {"50%": 33, "90%": 354}, "percent_of_heat_by_frequency_cm-1": {"0 to 100": 78, "100 to 200": 6, "200 to 300": 4, "300 to 400": 2, "400 to 500": 1, "500 to 600": 0, "600 to 700": 4, "over 700": 5}, "percent_of_heat_by_branch": {"1": 16, "2": 25, "3": 20, "4": 2, "5": 1, "6": 0, "7 to 42": 35}, "modes_that_carry_the_most_heat": [{"branch": 3, "at": "q = (0, 0, 1/11)", "equivalent_wavevectors": 2, "frequency_cm-1": 31, "speed_km_per_s": 4.8, "lifetime_ps": 15, "percent_of_heat": 4.4}, {"branch": 2, "at": "q = (1/5, 0, −1/11)", "equivalent_wavevectors": 2, "frequency_cm-1": 14, "speed_km_per_s": 2.6, "lifetime_ps": 40, "percent_of_heat": 4.1}, {"branch": 2, "at": "q = (1/5, 1/5, −1/11)", "equivalent_wavevectors": 4, "frequency_cm-1": 15, "speed_km_per_s": 2.5, "lifetime_ps": 24, "percent_of_heat": 3.5}, {"branch": 3, "at": "q = (0, 1/5, 1/11)", "equivalent_wavevectors": 4, "frequency_cm-1": 33, "speed_km_per_s": 4.2, "lifetime_ps": 8.6, "percent_of_heat": 3.2}, {"branch": 3, "at": "q = (1/5, 1/5, 0)", "equivalent_wavevectors": 4, "frequency_cm-1": 37, "speed_km_per_s": 3.7, "lifetime_ps": 6.1, "percent_of_heat": 2.0}, {"branch": 2, "at": "q = (0, 0, 1/11)", "equivalent_wavevectors": 2, "frequency_cm-1": 14, "speed_km_per_s": 2.0, "lifetime_ps": 38, "percent_of_heat": 2.0}, {"branch": 3, "at": "q = (1/5, 0, 0)", "equivalent_wavevectors": 2, "frequency_cm-1": 37, "speed_km_per_s": 4.1, "lifetime_ps": 7.3, "percent_of_heat": 1.8}, {"branch": 3, "at": "q = (0, 1/5, 0)", "equivalent_wavevectors": 2, "frequency_cm-1": 16, "speed_km_per_s": 2.6, "lifetime_ps": 22, "percent_of_heat": 1.6}], "heat_capacity_weighted_anharmonic_linewidth_percent_of_frequency": 6.5, "cubic_forces_at_classical_thermal_displacements_percent_of_harmonic": 22, "four_phonon_percent_of_heat_carrying_phonons_scattering": 29, "tunnelling_percent_of_conductivity": 23}, "structure": {"cell": {"a": 8.705, "b": 11.452, "c": 4.907, "beta": 114.24}, "sites": [["Hg", "8f", 0.1392, 0.1091, 0.4813], ["W", "4e", 0, 0.5991, 0.25], ["O", "8f", 0.1323, 0.4505, 0.1494], ["O", "8f", 0.1452, 0.3048, 0.7028]], "relaxed_in": "r²SCAN+rVV10", "starting_structure": "a calculated one from the Materials Project"}, "ground_state": {"method": "r²SCAN+rVV10", "program": "dft", "energy_above_hull_meV_per_atom": 0, "magnetic_order": "none"}, "notes_on_the_results": {"notes": ["The direction of the lowest principal value lies along b.", "The conductivity would be 36% higher without four-phonon scattering, and 1% lower in the relaxation-time approximation.", "Our own correction for the longest sound waves, which phono3py's mesh samples poorly, gives 10% of the conductivity.", "The grains' walls are taken to scatter every phonon. The conductivity in grains includes 0.28 W/(m K) of tunnelling, which was calculated again with the walls' scattering added to the modes' widths. The values by axis within one grain include tunnelling.", "Tunnelling isn't calculated again for the mean values without four-phonon scattering and with one isotope of each element, but is held at 0.28 W/(m K).", "By the fitted force constants, the lowest optical mode at Γ is 43 cm⁻¹, moving the atoms mostly along b, with 90% of its kinetic energy on Hg; and the lowest mode of the waves that double the cell, at the zone-boundary point q = (1, 0, 0) ≡ (0, 1, 0), is 17 cm⁻¹, moving the atoms mostly along a, with 63% of its kinetic energy on Hg and 27% on W. Under 40 cm⁻¹ the fit can be off by tens of cm⁻¹, and can hide a weak instability. A mode can be low because its atoms are heavy, so these shares needn't show which atom is held most loosely.", "At 600 K its phonons are strongly damped. Heat then also shifts their frequencies, which is left out, and can change the value by a third or more.", "A separate calculation of its harmonic spectrum, by frozen waves, found no imaginary mode at its own wavevectors."]}, "run_times": {"this_property": ["Drawing of randomly displaced supercells: 2 s on 4 vCPUs (AMD EPYC).", "r²SCAN+rVV10 single point, 98 runs: from 7 s (56 atoms, 4 k-points) to 29 s (70 atoms, 2×2×2 k-mesh) on 16 vCPUs, summing to 20 min.", "r²SCAN+rVV10 single point, 6 runs (42 atoms): from 17 s (4 k-points) to 24 s (6 k-points) on 4 vCPUs (AMD EPYC), summing to 2.1 min.", "r²SCAN DFPT permittivity and Born charges with their ground state (14 atoms, 72 k-points, further k-points of its own for the field's response): 37 s on 16 vCPUs (AMD EPYC).", "phono3py and FourPhonon, phonon Boltzmann transport with three-phonon scattering and randomly sampled four-phonon processes, after a fit of force constants to given forces (14 atoms, 550 three-phonon q-points): 7.8 min on 16 vCPUs (AMD EPYC).", "Together these used 7.8 vCPU-hours."]}}